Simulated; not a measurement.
{"formula": "Na2O2", "space_group": "P-62m", "property": "relaxed structure and ground state", "method": {"name": "rVV10", "program": "VASP 6.6.1", "in_general": "The crystal is relaxed with density functional theory in VASP, a plane-wave PAW code, using rVV10, a nonlocal van der Waals functional, with spin. DFT starts from a learned potential's guess (PET-MAD or PET-OMat) where that lies near the starting structure, and from the starting structure too where the guess goes far. A few collinear magnetic orders are tried wherever a moment survives, and the relaxation keeps the starting symmetry unless such an order lowers it. All this is at 0 K, for perfectly ordered crystals, without zero-point energy, spin–orbit coupling or a Hubbard U. VASP gives the energies, forces and stresses, and our own optimiser moves the atoms and the cell, with the stress corrected for the finite cutoff."}, "notes": ["Its formula, as written here, counts as 2 formula units."], "values": {"volume_Å3_per_atom": 12.46, "density_g_per_cm3": 2.6, "formation_energy_eV_per_atom": -1.246, "band_gap_eV": 1.59, "least_direct_gap_eV": 2.05, "magnetic_order": "none"}, "structure": {"cell": {"a": 6.219, "c": 4.465}, "sites": [["Na", "3f", 0.2999, 0, 0], ["Na", "3g", 0.6339, 0, 0.5], ["O", "2e", 0, 0, 0.3256], ["O", "4h", "1/3", "2/3", 0.1769]], "relaxed_in": "rVV10", "starting_structure": "a measured one from the Crystallography Open Database", "before_relaxation": {"space_group": "P-62m", "cell": {"a": 6.22, "c": 4.47}, "sites": [["Na", "3f", 0.276, 0, 0], ["Na", "3g", 0.634, 0, 0.5], ["O", "2e", 0, 0, 0.333], ["O", "4h", "1/3", "2/3", 0.167]]}}, "measured": ["Measured at an unlisted temperature: a = 6.220 Å and c = 4.470 Å (Tallman et al., Journal of the American Chemical Society 79, 2979, 1957; COD 4124685). The relaxed volume is 0.1% smaller. In the measured cell, the relaxed fractional coordinates put every atom within 0.15 Å of its measured place. One O atom's nearest O in the measured crystal lies at 1.49 Å, and in the relaxed one those two lie 1.58 Å apart. Either the calculation or the measurement may be at fault, since published coordinates are often much less sure than the cell."], "notes_on_the_results": {"notes": ["Relaxed Na₂O₂ (its formula unit is taken as NaO): space group P-62m, 12 atoms in the primitive cell, 12.46 Å³ per atom, 2.60 g/cm³", "Neighbours: Na1 has 6 O (4 at 2.32 and 2 at 2.36 Å). Na2 has 6 O (2 at 2.41 and 4 at 2.45 Å). O1 has 1 O at 1.56 Å and 6 Na (3 at 2.36 and 3 at 2.41 Å). O2 has 1 O at 1.58 Å and 6 Na (3 at 2.32 and 3 at 2.45 Å). The shortest Na–Na distance is 3.05 Å.", "DFT ends in this structure both from the starting structure and from a learned potential's guess.", "Formation energy: −1.246 eV per atom, from bcc Na (space group Im-3m) and O₂ molecules.", "Magnetism: no moments survive from a start with parallel spins.", "Band gap (rVV10): 1.59 eV, indirect, from Γ to A. The least direct gap is 2.05 eV, at A."]}, "run_times": {"this_calculation": ["VASP, rVV10 single point, 3 runs (12 atoms): from 30 s (36 k-points, spin-polarised, light settings) to 39 s (175 k-points) on 16 vCPUs, summing to 1.7 min.", "The learned potential PET-OMat, finite-difference Hessian to precondition DFT's relaxation, 2 runs (12 atoms): 8 to 14 s each on 4 vCPUs (Intel Xeon).", "VASP, rVV10 relaxation, 2 runs (12 atoms, 36 k-points): 73 s (4 steps) and 88 s (5 steps) on 16 vCPUs (AMD EPYC).", "VASP, rVV10 single point with band energies (12 atoms, 80 k-points, bands at 89 k-points): 56 s on 16 vCPUs (AMD EPYC).", "Together these used 86 vCPU-minutes."]}}